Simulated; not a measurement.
{"formula": "CrVI4", "space_group": "P-1", "property": "Bader charges", "method": {"name": "r²SCAN+U+rVV10 (U = 1 eV on Cr and 1 eV on V), with Bader's analysis of the density", "program": "our DFT code", "known_error": "In our tests on over 100 crystals, our DFT code's and VASP's mean charges of an element differed by 0.01 e in the median, and by about 0.3 e at most, in perchlorates, where our DFT code's match a calculation with all the electrons."}, "notes": ["A Bader charge is not an oxidation state: in a salt it's usually smaller, and in an alloy it also counts how the atoms share the space.", "Our own script averages the atoms' charges, and gives any maximum of the density on a bond between two like atoms of a non-metal or metalloid to those atoms.", "The values leave out spin–orbit coupling.", "The remaining notes are on the crystal's structure and ground state.", "In our tests on five chlorides and bromides, the gap in r²SCAN with a U was up to 1.5 eV too narrow.", "r²SCAN+U+rVV10 can choose the wrong magnetic order, or give one to a crystal that really has none.", "With a U, an order of the d orbitals can distort a crystal far more than it really does."], "caution": "The crystal's structure or ground state is in some doubt; see the notes after the results.", "structure": {"cell": {"a": 7.827, "b": 8.042, "c": 8.125, "alpha": 104.77, "beta": 117.05, "gamma": 105.05}, "sites": [["Cr", "2i", 0.2494, 0.2482, 0.2491], ["V", "2i", 0.2511, 0.7524, 0.2513], ["I", "2i", 0.0253, 0.0697, 0.7784], ["I", "2i", 0.0431, 0.5932, 0.8113], ["I", "2i", 0.4548, 0.906, 0.6907], ["I", "2i", 0.4772, 0.4307, 0.7211]], "relaxed_in": "r²SCAN+U+rVV10 (U = 1 eV on Cr and 1 eV on V)", "starting_structure": "a calculated one from the Alexandria database"}, "values": {"mean_charges_e": {"Cr": 1.11, "V": 1.22, "I": -0.58}, "mean_basin_volumes_Å3": {"Cr": 13.7, "V": 13.3, "I": 42.7}}, "ground_state": {"method": "r²SCAN+U+rVV10", "program": "our DFT code", "energy_above_hull_meV_per_atom": 9, "magnetic_order": "antiferromagnetic", "kind_of_order_is_decided_in_this_method": false}, "notes_on_the_results": {"notes": ["The remaining notes are on the crystal's structure and ground state.", "The crystal's relaxation began in space group C2/m with 6 atoms in the primitive cell, and didn't keep that symmetry.", "The magnetic order is undecided, since the lowest states are too close to rank with confidence.", "The gap depends on the order: in r²SCAN+U+rVV10 and on the same k-points, another state, with a net moment of 7.0 μB per formula unit, has a gap that is 0.45 eV narrower.", "Against the structure on which the magnetic orders were first compared, the lowest one's relaxation strains the crystal by up to 2.9% and shifts atoms by up to 0.12 Å."]}, "run_times": {"this_property": ["Our DFT code, r²SCAN+U+rVV10 single point with Bader charges (24 atoms, 72 k-points, spin-polarised): 2.2 min on 16 vCPUs (Intel Xeon)."]}}